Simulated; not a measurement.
{"formula": "CaLa2O4", "space_group": "Pnma", "property": "surface energy and band edges", "of": {"face": "(0 0 1)", "termination": "O, with O at 0.09 Å and Ca at 0.79 Å beneath it as cut"}, "method": {"name": "r²SCAN on a slab, with HSE06 for the band edges that are marked so", "program": "dft", "known_error": "In our tests on ten faces, ionisation energies were on average 0.4 eV off in HSE06 and 0.8 in r²SCAN, and up to 1.1 and 1.7 too low (MgO), and seven faces' affinities 0.3 and 0.4 eV off on average, and up to 0.9 and 1.2; the surface energy is untested."}, "notes": ["The cut breaks 10.8 Ca–O (2.60 Å) and 5.4 La–O (2.41 Å) bonds per nm², for the two new faces together.", "The slab is bare and stoichiometric. A learned potential (PET-OMat) chose its cut and starting positions, from which r²SCAN relaxed it, with its middle held. A reconstruction may have been missed.", "The remaining notes are on the crystal's structure and ground state.", "The gap in r²SCAN is typically 20 to 30% too narrow, by our tests."], "caution": "The crystal's structure or ground state is in some doubt; see the notes after the results.", "structure": {"cell": {"a": 10.267, "b": 3.614, "c": 11.965}, "sites": [["Ca", "4c", 0.2514, 0.25, 0.1394], ["La", "4c", 0.0643, 0.25, 0.8767], ["La", "4c", 0.1046, 0.25, 0.3914], ["O", "4c", 0.0587, 0.25, 0.5937], ["O", "4c", 0.2668, 0.25, 0.7946], ["O", "4c", 0.3358, 0.25, 0.504], ["O", "4c", 0.5389, 0.25, 0.302]], "relaxed_in": "r²SCAN", "starting_structure": "a guess, made by putting other elements into a known structure and scaling its cell", "slab": {"atoms": 56, "thickness_A": 23.9, "surface_cell": {"a": 3.61, "b": 10.27, "gamma": 90.0}}}, "values": {"surface_energy_J_per_m2": 0.59, "ionisation_energy_eV": 5.31, "electron_affinity_eV": 1.81, "ionisation_energy_hse06_eV": 6.0, "electron_affinity_hse06_eV": 1.48, "gap_at_face_eV": 3.49, "tensile_surface_stress_averaged_over_directions_N_per_m": 0.7, "outer_atoms_move_out_from_slab_middle_A": {"O": -0.32}}, "ground_state": {"method": "r²SCAN", "program": "dft", "energy_above_hull_meV_per_atom": 131, "magnetic_order": "none"}, "notes_on_the_results": {"notes": ["The remaining notes are on the crystal's structure and ground state.", "The crystal's relaxation moved far from the starting structure."]}, "run_times": {"this_property": ["The learned potential PET-OMat, first guess at the structure, which DFT may not use (28 atoms): 10 s on 4 vCPUs (AMD EPYC).", "The learned potential PET-OMat, screening and relaxations of candidate slabs, 4 runs: from 80 s (at most 128 atoms, 1 face) to 17 min (at most 128 atoms, 13 faces) on 16 vCPUs, summing to 28 min.", "r²SCAN relaxation in a fixed cell, 6 runs (10 k-points, cell with vacuum): from 26 s (28 atoms, 7 steps) to 2.5 min (84 atoms, 11 steps) on 16 vCPUs (Intel Xeon), summing to 7.3 min.", "r²SCAN single point, 8 runs: from 20 s (28 atoms, 36 k-points) to 92 s (28 atoms, 12 k-points, cell with vacuum) on 4 vCPUs (Intel Xeon), summing to 8.0 min.", "r²SCAN single point, 4 runs (12 k-points, cell with vacuum): from 24 s (56 atoms) to 65 s (84 atoms) on 16 vCPUs, summing to 2.8 min.", "r²SCAN single point with band energies, 3 runs (12 k-points, bands at 21 k-points, cell with vacuum): from 49 s (56 atoms) to 4.9 min (84 atoms) on 16 vCPUs, summing to 6.7 min.", "r²SCAN single point with band energies, 2 runs (28 atoms, bands at 1 k-point): 30 s (12 k-points) and 43 s (24 k-points) on 4 vCPUs (Intel Xeon).", "HSE06 single point with band energies (28 atoms, 12 k-points, bands at 1 k-point): 32 s on 16 vCPUs (AMD EPYC).", "HSE06 single point, 3 runs (cell with vacuum): from 63 s (28 atoms, 8 k-points) to 1.9 min (56 atoms, 4 k-points) on 16 vCPUs (Intel Xeon), summing to 4.2 min.", "Together these used 14 vCPU-hours.", "These runs were for 3 cuts of its faces together."]}}